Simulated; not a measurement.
{"series": "Mo in place of Ni at the grain boundaries of NiSi2 (fluorite)", "what_changes": "the boundary", "about": "These values are gathered from the members' own records, and the series may have further members that aren't given here. A pair of members is compared in the methods that have both. The methods disagree on it if two put it in opposite orders, each by more than any stated margin, and it's otherwise too close to tell if one is within that margin. Signs are counted likewise. A percentage is null where the mean size is within the margin. Agreement between methods doesn't show that they're right.", "quantities": [{"quantity": "segregation energy, in eV: the guest's lowest form at the boundary less its lowest in the bulk, so negative where it's bound", "methods_and_checks": ["r²SCAN relaxations, from a learned potential's search, with the other methods as single points on those structures, scaled to their own lattices. They're at 0 K, with one guest in a small periodic cell. A guest is kept to its named sort of site, in the bulk too, though it may prefer another. In our tests on 6 cases in conducting compounds, twice the area moved the lowest segregation energy by 0.03 eV on average (3% of the mean size, and at most 0.05 eV), and the change in the work of separation by 0.02 eV on average (2% of the mean size, and at most 0.03 eV). Harder searches on other potentials found a form over 0.05 eV lower, in the bulk or at the boundary, in 1 of 20 random cases, and on the faces in 1 of 20. The wider cells were of NiAl, RuAl and TiN, the searches were in those, ZrN and TaN, and neither had a silicide or an antisite. Too few measurements could be compared to pass or fail our segregation energies in conducting compounds. Against the only one, a loosely measured free energy in NiAl, r²SCAN bound the guest too strongly, by 438% of the measured size."], "members": [{"member": "Σ11 (113)[1-10] symmetric tilt boundary", "r²SCAN": -0.71, "PBEsol": -0.72, "RPBE": -0.75}, {"member": "Σ5 (310)[001] symmetric tilt boundary", "r²SCAN": -0.96, "PBEsol": -0.98, "RPBE": -0.94}], "agreement": {"margin": 0.05, "all methods": {"on_each_member's_sign": {"agree": 2, "disagree": 0}, "on_each_pair's_order": {"agree": 1, "disagree": 0}}, "PBEsol against r²SCAN": {"on_each_member's_sign": {"agree": 2, "disagree": 0}, "on_each_pair's_order": {"agree": 1, "disagree": 0}, "mean_difference": -0.015, "mean_absolute_difference_as_percent_of_the_mean_size": 1.8, "mean_absolute_difference_in_changes_between_members_as_percent_of_their_mean_size": 4.0}, "RPBE against r²SCAN": {"on_each_member's_sign": {"agree": 2, "disagree": 0}, "on_each_pair's_order": {"agree": 1, "disagree": 0}, "mean_difference": -0.01, "mean_absolute_difference_as_percent_of_the_mean_size": 3.6, "mean_absolute_difference_in_changes_between_members_as_percent_of_their_mean_size": 24.0}}}, {"quantity": "change in the ideal work of separation, in eV for each guest, when the boundary is parted into two free faces, with the guest in its lowest form on or just under either face", "methods_and_checks": ["r²SCAN relaxations, from a learned potential's search, with the other methods as single points on those structures, scaled to their own lattices. They're at 0 K, with one guest in a small periodic cell. A guest is kept to its named sort of site, in the bulk too, though it may prefer another. In our tests on 6 cases in conducting compounds, twice the area moved the lowest segregation energy by 0.03 eV on average (3% of the mean size, and at most 0.05 eV), and the change in the work of separation by 0.02 eV on average (2% of the mean size, and at most 0.03 eV). Harder searches on other potentials found a form over 0.05 eV lower, in the bulk or at the boundary, in 1 of 20 random cases, and on the faces in 1 of 20. The wider cells were of NiAl, RuAl and TiN, the searches were in those, ZrN and TaN, and neither had a silicide or an antisite. Too few measurements could be compared to pass or fail our changes to cohesion in conducting compounds. r²SCAN had the right sign for 0 of 2 guests that mechanical tests find to strengthen NiAl's boundaries, or for 2 of 2 with the guest left where the cut finds it. No other compound was checked."], "members": [{"member": "Σ11 (113)[1-10] symmetric tilt boundary", "r²SCAN": 0.61, "PBEsol": 0.45, "RPBE": 0.53}, {"member": "Σ5 (310)[001] symmetric tilt boundary", "note": "A form that counts on the faces moves three or more of the host's atoms by over 0.6 Å in this narrow cell, so its energy may depend on the coverage. So its faces are metastable, and the value of a guest that disturbs them is unsure by up to about 0.9 eV. ", "r²SCAN": -0.02, "PBEsol": -0.23, "RPBE": -0.07}], "agreement": {"margin": 0.05, "all methods": {"on_each_member's_sign": {"agree": 1, "disagree": 0, "too_close_to_tell": 1}, "on_each_pair's_order": {"agree": 1, "disagree": 0}}, "PBEsol against r²SCAN": {"on_each_member's_sign": {"agree": 1, "disagree": 0, "too_close_to_tell": 1}, "on_each_pair's_order": {"agree": 1, "disagree": 0}, "mean_difference": -0.185, "mean_absolute_difference_as_percent_of_the_mean_size": 58.7, "mean_absolute_difference_in_changes_between_members_as_percent_of_their_mean_size": 7.9}, "RPBE against r²SCAN": {"on_each_member's_sign": {"agree": 1, "disagree": 0, "too_close_to_tell": 1}, "on_each_pair's_order": {"agree": 1, "disagree": 0}, "mean_difference": -0.065, "mean_absolute_difference_as_percent_of_the_mean_size": 20.6, "mean_absolute_difference_in_changes_between_members_as_percent_of_their_mean_size": 4.8}}}]}